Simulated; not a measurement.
{"fragment": "Ir(C2H4)2Cp", "formula": "IrC9H13", "covered_by": "O*, 12 in the cell, or 7.4 a nm²", "abbreviations": {"Cp": "cyclopentadienyl, C5H5"}, "face": "Ir(111)", "about": "Part of a network of reactions for the thermal atomic layer deposition of Ir on itself. The slab was cut from the crystal at rev-vdW-DF2's lattice (a = 3.859 Å), and is 11.1 Å thick, with its lowest 67% of atoms held. In rev-vdW-DF2's tests of this slab with Cl, CO and an adatom, a finer k-mesh than the energies' moved an energy of adsorption by up to 0.02 eV (1.0%), a wider cell (where the site was the same) by 0.05 eV (2.3%), and more held layers by 0.06 eV (2.9%), where the percentages are of those energies' mean size.", "method": "Plane-wave PAW DFT in our DFT code. rev-vdW-DF2 made the structures and vibrations, from starts that learned potentials proposed, and r²SCAN+rVV10, optB88-vdW and RPBE are single points on those structures. optB88-vdW is close kin to rev-vdW-DF2, so their agreement shows little. RPBE has no dispersion, so it binds large fragments too weakly, to the slab and to each other. A star marks what is adsorbed. Energies are electronic, with no zero-point energy unless they say so. PET-MAD ran with D3 dispersion. The slab is Ir150, with its lowest 100 atoms held, in a cell of 1.61 nm² by 32.5 Å, with a dipole correction. Its k-mesh is 2×2 shifted for structures and 3×3 shifted for energies, which are extrapolated from a Gaussian smearing of 0.2 eV. Each energy had a search for lower electronic states. rev-vdW-DF2's also tested for a magnet, and the other methods have spin only where it found one. In a bond or a structure the slab's atoms are marked (s) and the layer's (l), and z is from the slab's highest atom under the layer alone. Atoms count as bonded within 1.22 times the sum of their covalent radii plus 0.1 Å, and hollows of different stacking aren't told apart. Wavenumbers are with the slab held still, so by the reduced mass the stretch of a bond to one of its atoms is too low, by up to about half where that atom is much the lighter. The layer is held still too, so the stretch of a heavy atom's bond to one of its light atoms can be several times too low. The layer's copies are spectators, and whatever the equation names is added to them. Every structure has that same count, which stay whole on the slab but are arranged anew, and its energy is taken against the layer alone, as its own search arranged it, which needn't be the lowest way. What is added can squeeze the spectators into the rest of a small cell, which can cost more than on a wide face at this coverage. Only a metal atom that is added, bare or in a complex, may bond to spectators, and not if one of its ligands is their like. Any other bond to one counts as another species, and so as another step. Whether such a layer would form, or last at a process's temperature, isn't tested here.", "the_layer_alone_in_rev-vdW-DF2": {"copies_by_their_bonds": {"O to 3 Ir": 12}}, "known_errors": ["Against 9 binding energies of H, O and small molecules on Ru, Rh and Ir, derived from measurements, the mean absolute error was 0.33 eV (29% of the mean size) in rev-vdW-DF2, 0.49 (43%) in r²SCAN+rVV10, 0.33 (29%) in optB88-vdW and 0.29 (25%) in RPBE. In rev-vdW-DF2, all of them were too strong. RPBE's error is mostly that of NH₃ and two alkanes, which it binds too weakly or not at all. In rev-vdW-DF2, 7 differences between them of over 0.2 eV (0.61 on average) were 25% off, and 100% had the right sign. So rev-vdW-DF2 missed our pass mark (0.2 eV and 25%, with differences under 50% off and 85% right in sign). Trends between faces are barely tested. No measured case had a halogen, a precursor or a large ligand, or was on Mo or a compound.", "In all 26 whole reactions that were checked against tabulated enthalpies (of metal halides, carbonyls and RuO₄), all four methods put the way from the gaseous precursor to the film too far uphill, by a mean 1.6 to 1.9 eV a molecule (47% to 57% of the mean size). Their spread doesn't show this error, and how it's shared among the steps is unknown.", "That check is of clean faces. Among spectators only two values were checked, water's binding among O on Ru and CO's barrier to burning among O on Rh (with 0.44 of a layer, against the measured 0.5), and the mean absolute error was 0.18 eV (20% of the mean size) in rev-vdW-DF2, 0.33 (37%) in r²SCAN+rVV10, 0.18 (21%) in optB88-vdW and 0.27 (30%) in RPBE. These are too few for a pass.", "A lower arrangement may exist. A fragment that is no step's reactant has seldom had such a start.", "Of 161 random states and tops on covered faces, a search twice as long from another seed found one lower by over 0.1 eV for 29 (18%), by 1.12 eV at most, and only a higher one for 25. It found one for 1 of the 2 that had none.", "In 14 random cases with no spin in the narrower cells, VASP's r²SCAN+rVV10 gave the saddles' heights over their two ends within 0.008 eV of this program's on average (1.0% of their mean size), and 0.04 eV at worst."], "search": "The learned potential PET-MAD relaxed 56 starts, and then 32 changes to the lowest. The starts brought the free molecule down onto the layer or into a hole in it, or took its poses from the clean face, so a lower form may lie behind a barrier. Another learned potential relaxed the lowest again. DFT relaxed 4 of the proposed structures.", "reaction": "Ir(C2H4)2Cp(g) → Ir(C2H4)2(Cp)*", "its_energy_eV": {"covered": {"rev-vdW-DF2": -1.43, "r²SCAN+rVV10": -1.81, "optB88-vdW": -1.56, "RPBE": 0.23, "range": "2.04 eV, 162% of their mean size (0.38 eV without RPBE)", "signs": "differ, but only by RPBE's"}, "clean": {"rev-vdW-DF2": -1.07, "r²SCAN+rVV10": -1.4, "optB88-vdW": -1.12, "RPBE": 0.33}}, "rise_from_the_clean_face_eV": {"rev-vdW-DF2": -0.37, "r²SCAN+rVV10": -0.41, "optB88-vdW": -0.44, "RPBE": -0.11, "range": "0.33 eV, 99% of their mean size (0.07 eV without RPBE)", "signs": "agree"}, "in_rev-vdW-DF2": {"bonded": "C to 1 Ir", "bonded_on_the_clean_face": "C to 1 Ir", "bonds_to_the_slab_Å": {"C8–Ir(s)": [2.15]}, "own_bonds_Å": {"Ir1–C2": 2.14, "Ir1–C5": 2.13, "C2–C5": 1.43, "Ir1–C8": 2.29, "Ir1–H10": 1.82, "C8–H10": 1.22, "Ir1–C11": 2.13, "C8–C11": 1.46, "Ir1–C14": 2.19, "Ir1–C16": 2.15, "C14–C16": 1.45, "Ir1–C18": 2.27, "C16–C18": 1.44, "Ir1–C20": 2.33, "C18–C20": 1.42, "Ir1–C22": 2.27, "C14–C22": 1.44, "C20–C22": 1.43}, "bader_charge_e": 0.57, "bader_charges_e": {"Ir1": 0.64, "C2": -0.1, "C5": -0.09, "C8": -0.19, "C11": -0.1, "C14": -0.09, "C16": -0.1, "C18": -0.07, "C20": -0.06, "C22": -0.08}, "work_function_eV": {"the_layer_alone": 6.26, "with_it": 4.52}, "wavenumbers_cm-1": "24 33 57 59 74 104 136 183 185 225 283 294 338 368 391 435 462 514 524 576 583 689 777 805 807 814 817 819 824 867 904 910 923 953 980 986 992 994 1023 1039 1046 1089 1100 1119 1180 1184 1238 1240 1316 1329 1338 1395 1407 1430 1435 1480 1970 3004 3017 3025 3030 3088 3103 3113 3120 3133 3151 3159 3163", "to_the_nearest_spectators_Å": ["H12–O(l) 2.39", "H3–O(l) 2.46", "H12–O(l) 2.72"], "structure_Å": "Ir1 0.00 0.00 3.95; C2 -2.05 -0.49 4.32; H3 -2.60 -0.73 3.41; H4 -2.53 0.29 4.93; C5 -1.20 -1.46 4.94; H6 -1.12 -2.46 4.51; H7 -1.04 -1.43 6.02; C8 -0.13 -1.39 2.14; H9 -1.00 -2.02 2.36; H10 -0.51 -0.23 2.21; C11 0.99 -1.65 3.04; H12 1.99 -1.36 2.74; H13 0.95 -2.60 3.58; C14 1.41 0.78 5.42; H15 1.92 0.15 6.14; C16 0.11 1.40 5.58; H17 -0.53 1.30 6.45; C18 -0.15 2.22 4.42; H19 -1.03 2.81 4.22; C20 0.97 2.08 3.55; H21 1.06 2.54 2.56; C22 1.92 1.20 4.14; H23 2.86 0.89 3.68; Ir(s) -0.01 -1.22 -0.01; O(l) 2.65 0.38 1.24; O(l) -2.77 0.39 1.23; O(l) 4.15 -1.96 1.20"}, "run_times": ["a search for a fragment's layers with the learned potential PET-MAD (179 atoms): 2,130 s on 16 vCPUs (AMD EPYC).", "anneals by molecular dynamics, and relaxations with a learned potential, and not DFT (162 atoms): 146 s on one shared H100.", "relaxations with a learned potential, and not DFT, 2 runs (162 to 185 atoms): 1 to 3 s each on one shared H100.", "rev-vdW-DF2 relaxation of a slab in our DFT code, 8 runs (162 to 185 atoms): 179 to 5,432 s each on 16 vCPUs (AMD EPYC, Intel Xeon).", "a run of our DFT code that needed more memory, 3 runs (162 to 185 atoms): 199 to 577 s each on 16 vCPUs (AMD EPYC, Intel Xeon).", "rev-vdW-DF2 single point on a slab in our DFT code, with a search for lower electronic states, 3 runs (162 to 185 atoms): 723 to 992 s each on 32 vCPUs (AMD EPYC, Intel Xeon).", "a search for a fragment's poses with the learned potential PET-MAD (173 atoms): 1,392 s on 16 vCPUs (AMD EPYC).", "a search for a fragment's poses among spectators with the learned potential PET-MAD (185 atoms): 853 s on 16 vCPUs (Intel Xeon).", "r²SCAN+rVV10 single point on a slab in our DFT code, with a search for lower electronic states, 2 runs (162 to 185 atoms): 968 to 1,227 s each on 16 vCPUs (AMD EPYC, Intel Xeon).", "optB88-vdW single point on a slab in our DFT code, with a search for lower electronic states, 2 runs (162 to 185 atoms): 267 to 1,245 s each on 16 vCPUs (AMD EPYC, Intel Xeon).", "RPBE single point on a slab in our DFT code, with a search for lower electronic states, 2 runs (162 to 185 atoms): 201 to 419 s each on 16 vCPUs (AMD EPYC, Intel Xeon).", "rev-vdW-DF2 single point on a slab in our DFT code, with a search for lower electronic states (162 atoms): 91 s on 16 vCPUs (AMD EPYC).", "rev-vdW-DF2 force constants of an adsorbate by finite differences in our DFT code, 4 runs (185 atoms): 2,288 to 3,553 s each on 16 vCPUs (AMD EPYC, Intel Xeon)."]}